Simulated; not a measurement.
{"formula": "SbP5O15", "space_group": "P2_1/m", "property": "Mössbauer parameters", "of": {"nucleus": "121Sb"}, "method": {"name": "r²SCAN+rVV10", "program": "dft", "known_error": "In our tests its isomer shifts missed 16 measured ones by 0.5 mm/s on average, and its quadrupole couplings missed 83 measured ones of various elements, three of them Sb's, by 10% in the median."}, "notes": ["The parameters are for atoms at rest. Velocities are for the γ ray of 37.13 keV. The coupling is eQVzz, for the ground level's tabulated quadrupole moment Q of −543 mb (Stone, IAEA, INDC(NDS)-0833, 2021).", "The isomer shift is against InSb, from the density at the nucleus by a straight line that is fitted to the measured shifts of 16 sites. In our tests that line put InSb itself at +0.47 mm/s, and not at zero. How well it ranks similar crystals hasn't been tested.", "Spin–orbit coupling is left out, which can move the gradients at and beside Sb. In our tests it moved some heavy elements' by next to nothing, and Bi's in Bi₂Se₃ by over half.", "The remaining notes are on the crystal's structure and ground state.", "The gap in r²SCAN+rVV10 is typically 20 to 30% too narrow, by our tests."], "caution": "The crystal's structure or ground state is in some doubt; see the notes after the results.", "values": {"sites": {"Sb": {"isomer_shift_mm_per_s": 9.52, "quadrupole_coupling_mm_per_s": 7.57, "Vzz_1e21_V_per_m2": -17.3, "asymmetry": 0.31, "Vzz_axis": "at 14° to its shortest bond (to O)"}}}, "structure": {"cell": {"a": 5.253, "b": 13.673, "c": 7.707, "beta": 102.21}, "sites": [["Sb", "2a", 0, 0, 0], ["P", "2e", -0.1876, 0.25, 0.5719], ["P", "4f", 0.1755, 0.582, 0.6611], ["P", "4f", 0.4906, 0.6416, 1.0107], ["O", "2e", -0.0494, 0.25, 0.7579], ["O", "2e", 0.4975, 0.25, 0.9217], ["O", "2e", 0.5297, 0.25, 0.5059], ["O", "4f", -0.0407, 0.5634, 0.7729], ["O", "4f", -0.0543, 0.1614, 0.4703], ["O", "4f", 0.2368, 0.101, -0.0608], ["O", "4f", 0.2974, 0.4962, 0.6049], ["O", "4f", 0.3038, 0.5848, 0.0991], ["O", "4f", 0.3925, 0.6461, 0.8085]], "relaxed_in": "r²SCAN+rVV10", "starting_structure": "a calculated one from the Materials Project"}, "ground_state": {"method": "r²SCAN+rVV10", "program": "dft", "energy_above_hull_meV_per_atom": 96, "magnetic_order": "none"}, "notes_on_the_results": {"notes": ["By Löwdin's projections, Sb's valence shell holds 0.92 s and 1.66 p electrons, of which the p orbital along the axis of Vzz holds 0.57 electrons, and the two across it 0.55 each on average. These counts move charge from anions to cations, so they compare only between sites with like neighbours, and to about 0.03 electron. In our tests an imbalance of under 0.2 electron followed the gradient poorly. In a few test crystals an s electron was worth about −19 mm/s of shift, and a p electron +1.", "The remaining notes are on the crystal's structure and ground state.", "The crystal's relaxation moved far from the starting structure."]}, "run_times": {"this_property": ["r²SCAN+rVV10 single point with electric field gradients (42 atoms, 80 k-points): 25 s on 16 vCPUs (AMD EPYC).", "r²SCAN+rVV10 single point (42 atoms, 80 k-points): 33 s on 16 vCPUs (AMD EPYC).", "Together these used 15 vCPU-minutes."]}}